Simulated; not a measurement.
{"formula": "LaMg4Ni2", "space_group": "Cmmm", "property": "electric field gradients and quadrupole couplings", "method": {"name": "r²SCAN", "program": "our DFT code", "known_error": "In our tests on 74 crystals, 83 quadrupole couplings of various elements lay typically 10% from the measured ones, and within 25% four times in five, though small ones can be far off."}, "notes": ["The gradients are for atoms at rest. Vzz is the tensor's principal value of largest size. A coupling is the size of eQVzz/h, for the isotope's tabulated quadrupole moment Q (Stone, IAEA, INDC(NDS)-0833, 2021). A site's number counts its element's sites in the structure's order.", "The gradient at Ni is less sure than the known error says. In our repeats of gradients over 0.3 × 10²¹ V/m² that passed our other checks, our DFT code's and VASP's sizes differed by over a quarter at 17 of 48 sites of Ni and 12 of 44 of Ir, against 4% of all others."], "caution": "Some of these results are doubtful; see the notes after them.", "structure": {"cell": {"a": 4.211, "b": 16.214, "c": 4.187}, "sites": [["La", "2a", 0, 0, 0], ["Mg", "4i", 0, 0.3255, 0], ["Mg", "4j", 0, 0.1746, 0.5], ["Ni", "4j", 0, 0.4283, 0.5]], "relaxed_in": "r²SCAN", "starting_structure": "a calculated one from the Alexandria database"}, "values": {"sites": {"La": {"Vzz_1e21_V_per_m2": 8.78, "asymmetry": 0.13, "Vzz_axis": "along b", "isotope": "139La", "quadrupole_coupling_size_MHz": 43.7, "highest_NQR_line_MHz": 9.35}, "Mg1": {"Vzz_1e21_V_per_m2": 0.65, "asymmetry": 0.83, "isotope": "25Mg", "quadrupole_coupling_size_MHz": 3.1, "highest_NQR_line_MHz": 0.844}, "Mg2": {"Vzz_1e21_V_per_m2": -0.78, "asymmetry": 0.28, "isotope": "25Mg", "quadrupole_coupling_size_MHz": 3.74, "highest_NQR_line_MHz": 1.11}, "Ni": {"Vzz_1e21_V_per_m2": -1.2, "asymmetry": 0.32, "isotope": "61Ni", "quadrupole_coupling_size_MHz": 4.68, "highest_NQR_line_MHz": 2.38}}}, "ground_state": {"method": "r²SCAN", "program": "our DFT code", "energy_above_hull_meV_per_atom": 61, "magnetic_order": "none"}, "notes_on_the_results": {"notes": ["At Mg1, Mg2 and Ni, a coarser mesh of k-points may change the gradient by up to a quarter, or by 0.04 × 10²¹ V/m² where it is small.", "Where the asymmetry is near 1, Vzz's sign and axis say little.", "The remaining notes are on the crystal's structure and ground state.", "Another structure of this formula, one from Alexandria in space group P4_2/mnm, lies 13 meV per atom below the crystal."]}, "run_times": {"this_property": ["Our DFT code, r²SCAN single point with electric field gradients, 2 runs (7 atoms): 9 s (2,880 k-points) and 18 s (1,350 k-points) on 16 vCPUs."]}}